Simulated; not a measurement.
{"material": "amorphous SiO₂/largely crystalline HfO₂ with an oxide layer of 75% V and 25% Nb", "family": "dipole layers between amorphous silica and largely crystalline hafnia", "design": {"dopant": "V", "codopant": "Nb", "share": 25}, "added_cations_1e14_per_cm2": {"Nb": 1.81, "V": 5.44}, "method": "Learned potentials made this structure. NEP89 quenched the two films, and PET-MAD relaxed them, and then, with every mass set to 25 u, melted the middle of the stack at 5000 K, held it at 3200 K for 4.5 ps, cooled it to 1400 K in 9 ps and then to 100 K, and relaxed it. r²SCAN at 500 eV (PAW, Γ point, dipole correction) then relaxed it for up to 12 steps, towards 0.12 eV/Å. Atoms tagged 0 stayed where the potentials put them, and those tagged 2 moved as one body. The undoped stacks' and crystalline oxides' values were calculated beforehand in the DFT code, with the same PAW files. A threshold shift is the vacuum step of a blank, which is the same stack with a layer of HfO₂, less this stack's.", "check_against_measurements": "This method missed its check: for six elements, differences between mean shifts were 0.32 V off, where 0.25 was allowed and predicting no change gives 0.44. That supports a large change's direction, and not its size. The other quantities are unchecked. No measured shift was compared for Nb. No measured shift was compared for V.", "limits": "There is no silicon channel, gate metal or fixed charge, and the layer was put at the interface by hand. The potentials have no explicit long-range electrostatics. PET-MAD's energies favour large dipoles more than r²SCAN's do, so it probably exaggerates differences between layers. The slab's free faces can set its gap. The melt's height is fixed by an assumed volume for each oxide, which the added thickness mostly repeats.", "note": "This is one small glass. Its step scatters from glass to glass by 0.6 to 1.2 V, depending on the layer, so only the mean of many is a prediction. A state's shares are as the DFT code divides it among the atoms, and another division would give other shares.", "zero_of_the_shifts": "The blank only adds HfO₂ to HfO₂, which should shift nothing, yet its vacuum step lies 0.26 ± 0.05 V from that of the stack with no layer, for an unknown cause. So the zero of these shifts is unsure by about that much, and those from the blank were mostly more negative than the measured ones.", "threshold_shift_of_all_cells_V": {"mean": -0.271, "standard_error": 0.072, "cells": 125, "mean_from_the_stack_with_no_layer": -0.012}, "r2SCAN": {"vacuum_step_hafnia_less_silica_eV": -1.792, "slab_gap_eV": 2.237, "highest_filled_state_shares": {"O": 0.96, "Si": 0.02, "Hf": 0.01, "Nb": 0.0, "V": 0.01}, "lowest_empty_state_shares": {"O": 0.26, "Si": 0.0, "Hf": 0.04, "Nb": 0.0, "V": 0.69}, "threshold_shift_V": 1.058, "largest_force_left_eV_per_angstrom": 0.344, "dopants": {"Nb": {"effective_coordination_number": 5.18, "oxygen_bond_angstrom": 1.965, "share_of_its_oxygens_on_Si": 0.1, "share_of_its_oxygens_on_Hf": 0.5}, "V": {"effective_coordination_number": 3.9, "oxygen_bond_angstrom": 1.723, "share_of_its_oxygens_on_Si": 0.19, "share_of_its_oxygens_on_Hf": 0.62}}, "Si_O_Si_bridges": 43, "oxygens_on_one_Si": 10, "O_O_bonds": 0}, "structure_from_the_learned_potentials": {"cell_angstrom": [10.5, 10.5, 30.0], "elements": "O O Si O O O O O O O Si O O O Si Si O O Si Si O O Si Si O O Si O Si Si O Si Si Si Si Si O Si Si O Si O Si O O O O O Si O O O O O O Si O O O O O O O Si O O Si O O O O O O Hf Hf Hf O O O Hf O O O O O Hf O O O Hf Hf Hf O O O Hf O O O O O Hf O O O O O O O Hf O O O O Hf O Hf O O Hf Hf O O O Hf O O O O O Hf O Hf Hf Hf Hf O Hf O O O Hf O Hf O O Nb O O O O O O O V V O Nb V O V O O V O O O O O O O V", "tags": "1010001011010010111101101000001110001111111110101111000010000010000101112211222121112211111212222121121221212212111112122111222222211112111222211111111111111111111111111111", "positions_angstrom": [[0.006, 3.563, 11.058], [10.096, 2.97, 6.125], [0.564, 10.203, 11.178], [10.276, 7.886, 8.248], [8.275, 9.634, 7.605], [0.673, 5.413, 7.366], [9.233, 3.986, 14.772], [6.567, 9.819, 5.46], [0.461, 5.882, 9.681], [4.826, 1.458, 15.385], [7.968, 6.648, 6.474], [9.89, 6.494, 13.31], [10.433, 0.871, 7.669], [6.603, 4.826, 8.466], [6.836, 0.108, 13.597], [10.237, 1.318, 6.115], [4.268, 0.472, 10.292], [3.785, 3.64, 16.568], [5.653, 0.18, 11.051], [0.62, 7.536, 12.918], [8.426, 7.992, 5.618], [1.789, 6.672, 12.227], [9.97, 5.466, 14.601], [3.906, 7.888, 8.024], [4.263, 7.713, 12.104], [9.047, 0.356, 5.49], [1.273, 0.52, 8.5], [5.052, 3.951, 6.644], [8.095, 9.594, 5.992], [8.754, 8.41, 8.556], [8.41, 5.09, 10.366], [5.123, 7.783, 10.742], [3.504, 1.857, 9.91], [2.573, 0.771, 5.96], [4.541, 2.48, 7.095], [5.128, 10.182, 6.125], [0.288, 8.798, 11.961], [4.645, 3.841, 11.944], [8.23, 10.163, 11.026], [7.881, 9.812, 12.596], [6.806, 5.107, 10.079], [5.618, 0.622, 12.612], [3.335, 6.512, 12.636], [3.868, 5.237, 11.866], [0.155, 8.37, 16.636], [2.347, 10.496, 7.396], [3.661, 2.805, 11.186], [4.578, 6.407, 7.875], [9.924, 4.575, 9.925], [6.033, 4.032, 11.078], [6.11, 6.546, 10.443], [7.088, 0.704, 10.452], [7.896, 7.128, 8.043], [5.435, 1.147, 6.807], [3.135, 2.264, 6.299], [9.962, 4.317, 7.087], [9.634, 0.461, 11.016], [4.354, 2.448, 8.702], [2.32, 7.533, 7.785], [6.473, 6.124, 6.117], [8.878, 5.3, 6.364], [1.109, 0.936, 5.28], [4.068, 8.189, 9.579], [0.96, 6.769, 8.26], [9.624, 3.639, 8.534], [4.681, 8.892, 7.01], [5.628, 5.337, 7.267], [1.99, 1.744, 9.318], [3.78, 10.468, 5.201], [8.512, 8.849, 10.08], [3.886, 5.713, 19.179], [1.062, 9.891, 9.651], [5.773, 5.754, 22.788], [7.027, 2.252, 24.37], [2.844, 3.822, 18.52], [5.693, 2.149, 20.6], [8.496, 5.756, 22.975], [5.773, 2.253, 22.788], [5.735, 0.503, 24.745], [0.756, 5.958, 20.742], [5.734, 7.509, 24.744], [1.861, 0.489, 20.82], [1.742, 9.385, 18.946], [9.921, 7.557, 21.125], [0.481, 4.005, 24.736], [9.612, 7.504, 23.263], [2.084, 7.457, 20.921], [10.159, 1.838, 13.447], [9.763, 4.167, 21.077], [0.414, 9.363, 20.594], [7.975, 4.45, 16.538], [7.03, 9.251, 24.37], [4.198, 9.19, 19.394], [3.248, 2.255, 22.984], [5.776, 9.25, 22.786], [9.61, 4.004, 23.262], [0.481, 0.504, 24.737], [6.528, 7.55, 19.674], [8.497, 9.254, 22.976], [4.829, 3.946, 21.141], [9.1, 4.872, 18.391], [4.36, 7.507, 23.274], [5.556, 8.402, 17.142], [8.177, 7.503, 24.793], [2.922, 4.005, 24.796], [7.356, 4.991, 20.438], [5.734, 4.007, 24.745], [0.862, 6.81, 18.932], [8.175, 4.004, 24.788], [1.772, 9.253, 24.37], [7.144, 2.799, 19.314], [0.48, 7.504, 24.737], [4.68, 7.486, 21.253], [8.663, 0.005, 16.532], [5.464, 5.79, 20.57], [1.322, 4.538, 17.618], [0.655, 2.198, 20.571], [0.524, 5.748, 22.78], [9.502, 2.338, 19.421], [1.774, 5.752, 24.368], [7.029, 5.754, 24.369], [9.892, 0.492, 21.218], [4.548, 0.481, 21.103], [9.138, 6.074, 15.94], [9.611, 0.505, 23.264], [3.245, 9.257, 22.984], [2.921, 0.505, 24.799], [3.246, 5.756, 22.982], [0.52, 2.252, 22.782], [8.177, 0.503, 24.791], [4.362, 0.505, 23.275], [6.957, 0.31, 20.113], [9.3, 1.698, 15.247], [8.119, 1.026, 18.47], [5.739, 9.241, 20.663], [4.362, 4.007, 23.273], [8.52, 2.551, 16.952], [0.455, 6.234, 17.064], [7.652, 1.307, 14.296], [0.522, 9.25, 22.782], [8.494, 2.254, 22.976], [1.774, 2.254, 24.368], [2.92, 7.505, 24.797], [2.852, 7.632, 19.072], [1.823, 1.976, 18.834], [3.506, 6.548, 14.272], [5.172, 10.207, 16.391], [5.989, 9.106, 10.913], [6.336, 0.537, 17.513], [1.528, 0.822, 11.85], [6.175, 9.734, 14.792], [8.248, 8.031, 17.683], [9.768, 10.188, 18.806], [1.315, 8.207, 14.251], [2.65, 7.706, 15.274], [8.559, 3.994, 19.742], [1.75, 3.314, 13.154], [3.137, 0.492, 19.258], [6.794, 7.428, 17.899], [4.736, 3.5, 13.532], [4.802, 3.128, 15.293], [1.724, 4.098, 20.36], [0.966, 5.629, 15.168], [10.217, 9.92, 17.064], [6.698, 5.756, 17.478], [0.476, 0.655, 16.165], [3.572, 0.222, 17.44], [3.574, 9.028, 15.394], [6.336, 3.759, 15.669], [4.262, 2.185, 19.21], [2.468, 7.137, 16.954], [0.749, 2.441, 12.298]]}, "structure_after_r2SCAN": {"cell_angstrom": [10.5, 10.5, 30.0], "elements": "O O Si O O O O O O O Si O O O Si Si O O Si Si O O Si Si O O Si O Si Si O Si Si Si Si Si O Si Si O Si O Si O O O O O Si O O O O O O Si O O O O O O O Si O O Si O O O O O O Hf Hf Hf O O O Hf O O O O O Hf O O O Hf Hf Hf O O O Hf O O O O O Hf O O O O O O O Hf O O O O Hf O Hf O O Hf Hf O O O Hf O O O O O Hf O Hf Hf Hf Hf O Hf O O O Hf O Hf O O Nb O O O O O O O V V O Nb V O V O O V O O O O O O O V", "tags": "1010001011010010111101101000001110001111111110101111000010000010000101112211222121112211111212222121121221212212111112122111222222211112111222211111111111111111111111111111", "positions_angstrom": [[0.008, 3.642, 11.063], [10.096, 2.97, 6.125], [0.541, 10.378, 11.136], [10.276, 7.886, 8.248], [8.275, 9.634, 7.605], [0.673, 5.413, 7.366], [9.139, 4.295, 14.678], [6.567, 9.819, 5.46], [0.465, 5.898, 9.675], [4.845, 1.839, 15.307], [7.968, 6.648, 6.474], [9.826, 6.741, 13.179], [10.433, 0.871, 7.669], [6.603, 4.826, 8.466], [6.935, 0.396, 13.538], [10.237, 1.318, 6.115], [4.236, 0.534, 10.348], [3.738, 4.085, 16.447], [5.667, 0.3, 11.034], [0.569, 7.76, 12.84], [8.426, 7.992, 5.618], [1.747, 6.942, 12.122], [9.879, 5.746, 14.484], [3.906, 7.888, 8.024], [4.3, 7.796, 12.066], [9.047, 0.356, 5.49], [1.273, 0.52, 8.5], [5.052, 3.951, 6.644], [8.095, 9.594, 5.992], [8.754, 8.41, 8.556], [8.408, 5.132, 10.351], [5.179, 7.889, 10.722], [3.474, 1.898, 9.9], [2.573, 0.771, 5.96], [4.541, 2.48, 7.095], [5.128, 10.182, 6.125], [0.18, 9.031, 11.956], [4.544, 4.015, 11.836], [8.246, 10.307, 10.928], [7.953, 10.077, 12.541], [6.808, 5.19, 10.054], [5.702, 0.872, 12.557], [3.275, 6.659, 12.53], [3.704, 5.375, 11.7], [0.041, 8.817, 16.574], [2.347, 10.496, 7.396], [3.611, 2.905, 11.136], [4.578, 6.407, 7.875], [9.913, 4.609, 9.903], [5.967, 4.172, 11.049], [6.172, 6.662, 10.404], [7.067, 0.787, 10.331], [7.896, 7.128, 8.043], [5.435, 1.147, 6.807], [3.135, 2.264, 6.299], [9.962, 4.317, 7.087], [9.634, 0.639, 10.86], [4.354, 2.448, 8.702], [2.32, 7.533, 7.785], [6.473, 6.124, 6.117], [8.878, 5.3, 6.364], [1.109, 0.936, 5.28], [4.124, 8.262, 9.554], [0.96, 6.769, 8.26], [9.624, 3.639, 8.534], [4.681, 8.892, 7.01], [5.628, 5.337, 7.267], [1.971, 1.774, 9.29], [3.78, 10.468, 5.201], [8.514, 8.927, 10.066], [3.83, 6.36, 19.036], [1.086, 9.919, 9.668], [5.767, 6.376, 22.666], [7.022, 2.874, 24.247], [2.839, 4.447, 18.407], [5.68, 2.746, 20.495], [8.49, 6.378, 22.853], [5.768, 2.874, 22.665], [5.73, 1.125, 24.622], [0.782, 6.594, 20.614], [5.728, 8.13, 24.622], [1.845, 1.004, 20.564], [1.511, 9.974, 18.521], [9.91, 8.134, 21.006], [0.475, 4.626, 24.614], [9.606, 8.126, 23.14], [2.025, 8.192, 20.659], [10.218, 2.05, 13.488], [9.747, 4.761, 20.939], [0.38, 9.946, 20.449], [7.868, 4.886, 16.433], [7.024, 9.872, 24.247], [4.002, 9.812, 19.347], [3.242, 2.877, 22.862], [5.77, 9.871, 22.664], [9.605, 4.626, 23.139], [0.476, 1.125, 24.615], [6.459, 8.156, 19.494], [8.492, 9.875, 22.854], [4.795, 4.555, 20.989], [9.055, 5.401, 18.228], [4.354, 8.129, 23.152], [5.136, 8.767, 17.109], [8.172, 8.124, 24.67], [2.917, 4.626, 24.674], [7.336, 5.59, 20.279], [5.729, 4.628, 24.622], [0.842, 7.286, 18.748], [8.169, 4.626, 24.666], [1.767, 9.875, 24.247], [7.157, 3.343, 19.239], [0.475, 8.126, 24.615], [4.663, 8.081, 21.142], [8.852, 0.555, 16.674], [5.445, 6.4, 20.437], [1.303, 5.041, 17.503], [0.642, 2.776, 20.445], [0.518, 6.37, 22.658], [9.526, 2.905, 19.275], [1.768, 6.374, 24.246], [7.024, 6.376, 24.247], [9.912, 1.129, 21.123], [4.53, 1.112, 21.0], [9.05, 6.459, 15.77], [9.605, 1.127, 23.141], [3.24, 9.878, 22.862], [2.916, 1.126, 24.677], [3.241, 6.378, 22.86], [0.515, 2.874, 22.66], [8.171, 1.124, 24.669], [4.356, 1.127, 23.153], [6.892, 0.873, 20.015], [9.313, 2.062, 15.274], [8.143, 1.488, 18.405], [5.63, 9.844, 20.536], [4.356, 4.628, 23.15], [8.427, 3.028, 16.886], [0.373, 6.672, 16.891], [7.718, 1.593, 14.275], [0.517, 9.871, 22.66], [8.488, 2.875, 22.853], [1.769, 2.875, 24.246], [2.914, 8.126, 24.675], [2.782, 8.238, 18.778], [1.809, 2.596, 18.687], [3.426, 6.748, 14.17], [5.18, 10.595, 16.251], [6.006, 9.219, 10.995], [6.358, 0.832, 17.406], [1.516, 0.967, 11.831], [6.263, 10.046, 14.763], [7.89, 8.53, 17.195], [9.638, 10.578, 18.874], [1.265, 8.446, 14.179], [2.706, 8.073, 15.076], [8.545, 4.559, 19.616], [1.822, 3.498, 13.112], [3.131, 1.161, 19.015], [6.547, 7.875, 17.715], [4.642, 3.796, 13.443], [4.742, 3.516, 15.19], [1.728, 4.7, 20.25], [0.868, 5.884, 15.06], [10.511, 10.358, 17.173], [6.552, 6.166, 17.406], [0.629, 1.024, 16.108], [3.542, 0.715, 17.266], [3.609, 9.42, 15.076], [6.263, 4.192, 15.51], [4.29, 2.758, 19.032], [2.382, 7.623, 16.742], [0.796, 2.6, 12.309]]}, "run_times": ["melt and quench of 2 cells with the learned potential PET-MAD, 64 runs (172 atoms): 3,737 to 7,446 s each on 4 vCPUs (AMD EPYC, Intel Xeon).", "r²SCAN relaxation, 128 runs (172 atoms): 113 to 1,363 s each on 16 vCPUs (AMD EPYC, Intel Xeon).", "HSE06 single point, 4 runs (172 atoms): 660 to 1,230 s each on 16 vCPUs (AMD EPYC, Intel Xeon)."]}